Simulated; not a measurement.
{"molecule": "GaMe3(NH3)", "what": "The cross section and rate for the ionisation of amminetrimethylgallium by electrons, with its polarisability, in the gas", "formula": "C3H12GaN", "ligands": {"Me": "methyl", "NH3": "ammine"}, "about": "Each species is calculated as one molecule in vacuum, in its lowest form found. Molecules are chosen to fill series, and some have never been made.", "series": ["The ions of MMe3(NH3), in the gas", "The ions of Ga(NH3)X3, in the gas", "The ions of GaMe3L (L neutral), in the gas", "The ions of GaMeₙ(NH3), in the gas"], "method": {"structure": "The lowest form found of the neutral, a singlet, from starts that the learned potential OrbMol-v2 proposed. It was relaxed in ωB97X-D3(BJ), in PySCF.", "cross_section": "The binary-encounter-Bethe (BEB) model of Kim and Rudd (Phys. Rev. A 50, 3954), a formula with no fitted constant, on the binding and kinetic energies of Hartree–Fock orbitals from PySCF 2.15.1. Those are in def2-TZVP. The level with the largest share (100%) of the orbital that ωB97X-D3(BJ)'s ion lacks is moved to ωB97M-V's vertical ionisation energy, as is any that lies above that, and the others keep Hartree–Fock's energies, which are often too deep. The rates depend strongly on those levels, so they're rougher than the peak. It's the total over all the ions that a collision gives, but leaves out excitation followed by autoionisation. Orbitals of like energies are listed together. Atoms beyond Ne have that basis uncontracted, and SBKJC core potentials, after Huo and Kim (Chem. Phys. Lett. 319, 576). Ionisation from those cores is left out.", "on_G₀W₀'s_levels": "The same sum, on ωB97X-D3(BJ)'s orbitals in that basis, with their binding energies from PySCF's G₀W₀ (density-fitted, by analytic continuation), and with no level moved. Each estimates a band of the photoelectron spectrum, without spin–orbit coupling, though beyond about 20 eV a real band often breaks up into satellites. Levels that DFT puts deeper than 40 eV only keep DFT's energies, and are marked so. A level's make-up is Löwdin's, in the free atoms' orbitals.", "dipole_and_polarisability": "ωB97M-V without its VV10 term, in PySCF, with all electrons in x2c-TZVPPall and diffuse functions. The polarisability is the electronic part alone, from the dipole in small static fields."}, "checks_against_measurements": ["On 13 measured peak cross sections of main-group molecules (etchants, CO2 and halides of Si, Ga, Ge and Sn), BEB on Hartree–Fock's levels is off by a mean of 1.54 Å² (20.6%), and it misses the limits that were set beforehand (20% in values, 50% in their differences, and 85% of those with the right sign). Its mean signed error is -9.8%, and its largest is 3.71 Å². Its differences between related molecules are 38% off, and 10 of the 11 that are clearly not zero have the right sign. On those 13, BEB on G₀W₀'s levels is off by 22.7%, and misses the limits too. On 7 more (alcohols, oxides of nitrogen and C2H2), which are too few to judge, the two are off by 12.5% and 20.6%, or 16.1% and 19.5% with a rough value for SiMe4.", "The rates, and the cross sections away from the peak, aren't checked.", "On 240 measured photoelectron bands up to 20 eV, of 50 small closed-shell molecules with no metal (matched in order), G₀W₀ is off by a mean of 0.24 eV (1.6%) and at most 1.0 eV, which passes the limit of 3% that was set beforehand. On 58 measured first bands of closed shells, many with heavy atoms, G₀W₀ is off by a mean of 0.15 eV (1.3%) and at most 0.5 eV, which passes the limit of 3% that was set beforehand. Radicals' aren't checked.", "On 16 measured polarisabilities (of hydrides, halides, three metallocenes and OsO4), ωB97M-V is off by a mean of 0.31 Å³ (3.6%), which passes the limit of 6% that was set beforehand, as do its trends. It had no case like this one, so this counts as unchecked."], "vertical_ionisation_energy_eV": {"ωB97M-V": 8.84, "PBE0-D3(BJ)": 8.58, "r²SCAN-D4": 8.43, "B2GP-PLYP-D3(BJ)": 8.77, "CCSD(T)": 8.92}, "Hartree–Fock_orbitals_[binding_eV,kinetic_eV,electrons]": [[9.6, 34.8, 4, "moved to the ionisation energy"], [12.2, 38.8, 2], [13.7, 26.0, 6], [14.1, 24.6, 6], [15.8, 33.3, 2], [19.1, 36.5, 4], [23.9, 38.1, 4], [24.4, 34.3, 2], [30.0, 346.5, 10], [33.2, 53.1, 2], [121.2, 166.7, 6], [177.1, 88.6, 2], [304.0, 435.9, 6], [424.9, 601.8, 2]], "BEB_cross_section_Å²": {"10 eV": 0.393, "12 eV": 1.08, "15 eV": 2.6, "20 eV": 6.09, "30 eV": 11.0, "50 eV": 15.0, "70 eV": 15.8, "100 eV": 15.3, "200 eV": 12.2, "500 eV": 7.31, "1000 eV": 4.51}, "its_peak": {"eV": 73, "Å²": 15.8}, "BEB_rate_coefficient_for_Maxwellian_electrons_m³_per_s": {"kT = 2 eV": {"value": 5.7e-16, "with_the_methods'_highest_and_lowest_ionisation_energies": [5.4e-16, 7.2e-16]}, "kT = 3 eV": {"value": 3.9e-15, "with_the_methods'_highest_and_lowest_ionisation_energies": [3.8e-15, 4.6e-15]}, "kT = 5 eV": {"value": 2.3e-14, "with_the_methods'_highest_and_lowest_ionisation_energies": [2.3e-14, 2.5e-14]}, "kT = 10 eV": {"value": 1.1e-13, "with_the_methods'_highest_and_lowest_ionisation_energies": [1.1e-13, 1.2e-13]}}, "on_G₀W₀'s_levels": {"G₀W₀_levels_[binding_eV,kinetic_eV,electrons,make-up]": [[9.0, 37.4, 4, "73% C 2p"], [11.3, 44.0, 2, "37% N 2p, 36% C 2p"], [13.0, 27.1, 6, "58% C 2p, 39% H 1s"], [13.3, 25.4, 6, "58% C 2p, 35% H 1s"], [14.6, 32.1, 2, "45% N 2p, 26% C 2p"], [18.2, 37.8, 4, "65% N 2p, 31% H 1s"], [21.0, 52.4, 4, "47% C 2s, 37% H 1s"], [21.4, 45.3, 2, "48% C 2s, 37% H 1s"], [24.2, 340.1, 10, "96% Ga 3d"], [29.3, 50.8, 2, "60% N 2s, 34% H 1s"], [103.4, 165.6, 6, "100% Ga 3p", "DFT's"], [154.2, 87.9, 2, "99% Ga 3s", "DFT's"], [278.1, 435.5, 6, "99% C 1s", "DFT's"], [393.5, 601.4, 2, "100% N 1s", "DFT's"]], "BEB_cross_section_Å²": {"10 eV": 0.292, "12 eV": 0.971, "15 eV": 2.91, "20 eV": 6.69, "30 eV": 12.0, "50 eV": 16.2, "70 eV": 17.0, "100 eV": 16.5, "200 eV": 13.2, "500 eV": 7.93, "1000 eV": 4.9}, "its_peak": {"eV": 72, "Å²": 17.0}, "BEB_rate_coefficient_for_Maxwellian_electrons_m³_per_s": {"kT = 2 eV": 5.5e-16, "kT = 3 eV": 4e-15, "kT = 5 eV": 2.5e-14, "kT = 10 eV": 1.2e-13}, "agreement": "Its first level, at 9.04 eV, is 2% above ωB97M-V's vertical ionisation energy without its spin–orbit shift. Its peak is 8% above that on Hartree–Fock's levels, and its rate at kT = 3 eV is 3% above theirs."}, "in_ωB97M-V": {"dipole_moment_D": 4.32, "mean_polarisability_Å³": 12.3}, "atoms_in_ωB97X-D3(BJ)_Å": "Ga 0.000 0.000 0.000; C 1.366 -1.122 -0.918; H 1.518 -2.069 -0.373; H 1.066 -1.391 -1.945; H 2.350 -0.625 -0.972; C -1.915 -0.510 -0.202; H -2.599 0.297 0.110; H -2.150 -1.387 0.425; H -2.168 -0.786 -1.240; C 0.540 0.954 1.663; H 1.537 1.419 1.575; H -0.178 1.743 1.946; H 0.592 0.252 2.512; N 0.021 1.708 -1.368; H -0.219 1.413 -2.309; H 0.941 2.135 -1.392; H -0.649 2.410 -1.072", "run_times": ["ωB97X-D3(BJ) relaxations of a neutral species, with its vibrations, and its single points in four functionals and with spin–orbit coupling, and its ions at that structure, its Hartree–Fock orbitals and its dipole in small fields, in PySCF (17 atoms): 609 s on 8 vCPUs (AMD EPYC).", "ωB97X-D3(BJ) single points of a neutral and its cation, with the neutral's Hartree–Fock orbitals and G0W0 levels, in PySCF (17 atoms): 115 s on 4 vCPUs (AMD EPYC)."]}